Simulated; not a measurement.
{"formula": "RaVSe3", "space_group": "Cmc2_1", "property": "band gap", "method": {"name": "HSE06, without phonons or spin–orbit coupling, but for the values that name the coupling", "program": "dft", "known_error": "In our tests on 44 magnetic insulators of 3d metals, HSE06 missed the measured gap, mostly an edge of absorption, by 0.7 eV on average, and was usually too wide."}, "notes": ["The least direct gap is taken within one spin.", "HSE06's band edges were sought on its k-mesh, at points where the ground state's bands lie at or near their edges, and where its own levels pointed to a narrower gap. So a place that symmetry doesn't fix is usually taken from those bands, and is only rough.", "HSE06 can open a false gap in a magnetic chalcogenide, pnictide or intermetallic compound of V, Cr, Fe, Co or Ni that is really a metal, or make a real gap far too wide: in one of our tests three times the measured one.", "That is with the moments along c, and is only an estimate, since a magnet's band edges may be other states in the two methods.", "Coordinates of k are in the reciprocal axes of the conventional cell.", "The remaining notes are on the crystal's structure and ground state.", "Nearly all the compounds of Ra from which the hull is built are copies of like elements' compounds, so a missing competing phase is likelier than usual.", "r²SCAN+rVV10 can choose the wrong magnetic order, or give one to a crystal that really has none."], "caution": "The crystal's structure or ground state is in some doubt; see the notes after the results.", "values": {"band_gap_eV": 0.34, "gap_type": "indirect", "valence_top_at": "Γ", "conduction_bottom_at": "near k = (0, 0, 0.21)", "least_direct_gap_eV": 0.5, "least_direct_gap_at": "near k = (0, 0, 0.08)", "band_gap_with_spin_orbit_eV": 0.35}, "structure": {"cell": {"a": 7.201, "b": 12.156, "c": 5.942}, "sites": [["Ra", "4a", 0, 0.1624, 0], ["V", "4a", 0, 0.4725, 0.274], ["Se", "4a", 0, 0.3251, 0.5125], ["Se", "8b", 0.2407, 0.4197, 0.9908]], "relaxed_in": "r²SCAN+rVV10", "starting_structure": "a guess, made by putting other elements into another crystal's structure, with its cell estimated from like compounds, by learned potentials and a fit to DFT's volumes"}, "ground_state": {"method": "r²SCAN+rVV10", "program": "dft", "energy_above_hull_meV_per_atom": 0, "band_gap_eV": 0.08, "band_gap_with_spin_orbit_eV": 0.09, "magnetic_order": "ferromagnetic"}, "notes_on_the_results": {"notes": ["At their nearest, the two edges' k-points lie 0.22 Å⁻¹ apart.", "Both edges belong to the majority spin.", "The gap with spin–orbit coupling is HSE06's, plus the 0.01 eV that the coupling adds to the gap in r²SCAN+rVV10 on this structure.", "The coupling changes the ground state's gap by at most a third, and on average narrows its direct gaps by under a third of the least one, so the bands are taken not to be inverted by it.", "The remaining notes are on the crystal's structure and ground state.", "Calculated moments can open a gap as narrow as this crystal's in one that is really a metal, as r²SCAN's do in TaSe₂, though a real gap may also be wider."]}, "run_times": {"this_property": ["HSE06 single point with band energies, 3 runs (10 atoms, 36 k-points, spin-polarised): from 50 s (bands at 7 k-points) to 67 s (bands at 8 k-points) on 32 vCPUs (Intel Xeon), summing to 3.0 min.", "PBEsol+U single point, 5 runs (10 atoms, 12 k-points, spin-polarised): 20 to 93 s each on 4 vCPUs, summing to 3.3 min.", "PBEsol+U search for the lowest filling of the orbitals (10 atoms, 12 k-points, spin-polarised, light settings): 82 s on 4 vCPUs (AMD EPYC).", "HSE06 single point (10 atoms, 36 k-points, spin-polarised): 79 s on 16 vCPUs (Intel Xeon).", "Together these used 2.2 vCPU-hours."]}}